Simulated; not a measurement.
{"formula": "Fr2KCrCl6", "space_group": "Fm-3m", "property": "orbital make-up of the electronic states", "method": {"name": "r²SCAN+U+rVV10 (U = 1 eV on Cr), with Löwdin's projections of the states", "program": "our DFT code", "known_error": "In our tests on eleven compounds of Cr to Ni, VASP's U, which acts on other orbitals than our DFT code's, gave the d states 1 to 9 points more of the valence edge, in one made the lowest empty state another band's, and moved the d states' centre up by up to 0.4 eV and the anion's p down by up to 0.6 in the five where those were compared, while another choice of orbitals often changes a share by 10 to 60% of itself."}, "notes": ["Our DFT code projects the states on free atoms' orbitals, made orthogonal by Löwdin's method, and our own script averages over energy, so counts and shares are approximate.", "A shell's centre is the mean energy of the middle 80% of its filled states, over all its element's atoms, and its marks are the means around their 10% and 90% points. Its count includes its share of the bonds, so a formally empty shell has one too.", "Energies are from the valence-band top, and states are counted down to −17 eV. A shell may have gaps between its marks, so its centre is a mean and needn't be a level. Weight in a distant band can pull a mark far out, and the centre too.", "The U lowers the filled states of the shell that it acts on and raises the empty ones, so these figures depend on its size.", "The shares of the highest filled and the lowest empty state are means over any states that are degenerate with them. Those within 0.3 eV can differ, since a flatter band nearby can outweigh that state.", "The rest of the states lies in shells that aren't named, such as most elements' outer s, or in no orbital, as between the atoms. Most metals' empty p shells aren't projected on, so their neighbours' counts and shares take in part of that weight.", "The values leave out spin–orbit coupling.", "The remaining notes are on the crystal's structure and ground state.", "Nearly all the compounds of Fr from which the hull is built are copies of like elements' compounds, so a missing competing phase is likelier than usual.", "In our tests on five chlorides and bromides, the gap in r²SCAN with a U was up to 1.5 eV too narrow.", "r²SCAN+U+rVV10 can choose the wrong magnetic order, or give one to a crystal that really has none."], "values": {"filled_shells": {"K 3p": {"electrons_per_atom": 6.0, "centre_eV": -11.38, "lower_mark_eV": -11.6, "upper_mark_eV": -11.4}, "Cr 3d": {"electrons_per_atom": 4.4, "centre_eV": -1.72, "lower_mark_eV": -4.0, "upper_mark_eV": -0.1}, "Cl 3p": {"electrons_per_atom": 5.6, "centre_eV": -1.25, "lower_mark_eV": -2.7, "upper_mark_eV": -0.2}}, "shares_within_0.3_eV_of_the_valence_band_top_percent": {"Cl 3p": 79, "Cr 3d": 19, "the rest": 2}, "shares_within_0.3_eV_of_the_conduction_band_bottom_percent": {"Cr 3d": 61, "Cl 3p": 31, "the rest": 7}, "shares_of_the_highest_filled_state_percent": {"Cl 3p": 52, "Cr 3d": 45, "the rest": 2}, "shares_of_the_lowest_empty_state_percent": {"Cr 3d": 63, "Cl 3p": 26, "the rest": 11}}, "structure": {"cell": {"a": 10.63}, "sites": [["Fr", "8c", 0.25, 0.25, 0.25], ["K", "4a", 0, 0, 0], ["Cr", "4b", 0.5, 0.5, 0.5], ["Cl", "24e", 0.278, 0, 0]], "relaxed_in": "r²SCAN+U+rVV10 (U = 1 eV on Cr)", "starting_structure": "a guess, made by putting other elements into another crystal's structure, with its cell estimated from like compounds, by learned potentials and a fit to DFT's volumes"}, "ground_state": {"method": "r²SCAN+U+rVV10", "program": "our DFT code", "energy_above_hull_meV_per_atom": 0, "magnetic_order": "antiferromagnetic"}, "notes_on_the_results": {"notes": ["The highest energy at which K 3p holds most of the states is −11.30 eV, and the next band begins 6.15 eV above that.", "The remaining notes are on the crystal's structure and ground state.", "The spins lie 7.5 Å or more apart and hardly couple, so they would be paramagnetic at all but the lowest temperatures."]}, "run_times": {"this_property": ["Our DFT code, r²SCAN+U+rVV10 single point with density of states (20 atoms, 48 k-points, 384-point k-mesh for the density of states, spin-polarised): 2.1 min on 16 vCPUs (Intel Xeon)."]}}